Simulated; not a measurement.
{"formula": "Sr2CeSnO6", "space_group": "P2_1/c", "property": "effective masses", "method": {"name": "r²SCAN without spin–orbit coupling or phonons, as the bare bands' conductivity masses, averaged over each edge's carriers at 300 K", "program": "The DFT code and BoltzTraP2 26.3.1"}, "notes": ["A carrier's mass is the harmonic mean over directions.", "The distance to the next band is the least at one k-point, among the states within 0.1 eV of the edge.", "Spin–orbit coupling on its heavy atoms can change the masses markedly.", "Values are capped at 50 mₑ. A heavier mass is only rough, and the interpolation's noise can make it far too light.", "Coordinates of k are in the reciprocal axes of the conventional cell.", "The remaining notes are on the crystal's structure and ground state.", "The gap in r²SCAN is typically 20 to 30% too narrow, by our tests."], "caution": "Some of these results are doubtful; see the notes after them.", "structure": {"cell": {"a": 5.875, "b": 5.969, "c": 10.192, "beta": 124.92}, "sites": [["Sr", "4e", 0.2609, 0.0404, 0.7507], ["Ce", "2a", 0, 0, 0], ["Sn", "2d", 0.5, 0, 0.5], ["O", "4e", 0.1737, 0.0275, 0.2601], ["O", "4e", 0.2634, 0.7005, 0.0451], ["O", "4e", 0.3493, 0.2177, 0.0467]], "relaxed_in": "r²SCAN", "starting_structure": "a calculated one from the Alexandria database"}, "values": {"electron_mass_mₑ": "over 50", "electron_masses_by_direction_mₑ": {"at 7° from [10−1]": "over 50", "across that direction": "over 50"}, "electron_density_of_states_mass_mₑ": "over 50", "conduction_bottom_at": "zone-boundary point k = (0.5, 0, 0)", "distance_to_the_next_conduction_band_eV": 0.0, "hole_mass_mₑ": 3.2, "hole_masses_by_direction_mₑ": {"normal to the ab plane": 2.2, "along b": 3.9, "along a": 4.4}, "hole_density_of_states_mass_mₑ": 4.8, "effective_density_of_valence_states_at_300_K_per_cm3": 2.7e+20, "valence_top_at": "zone-boundary point k = (0.5, 0, 0)", "distance_to_the_next_valence_band_eV": 0.0}, "ground_state": {"method": "r²SCAN", "program": "dft", "energy_above_hull_meV_per_atom": 6, "magnetic_order": "none"}, "notes_on_the_results": {"notes": ["Electrons, whose edge lies at the zone-boundary point k = (0.5, 0, 0): 800 mₑ at 7° from [10−1] and 2700 across that direction, with a harmonic mean of 1500. Their density-of-states mass, with all bands and valleys, is 51 mₑ. At the edge's own wavevector, the next band lies 0.01 eV higher. Among the states within 0.1 eV of the edge, that vertical distance falls to zero.", "The conduction band may be cerium's 4f, which r²SCAN misplaces.", "The remaining notes are on the crystal's structure and ground state.", "Learned potentials relaxed some other structures of this formula and put them higher, and DFT didn't calculate them, so one may still be lower."], "on_the_method": {"known_error": "We have no test on bands as narrow as its electrons' and holes', whose masses depend strongly on the functional, and whose real carriers often hop as small polarons."}}, "run_times": {"this_property": ["r²SCAN single point with band energies, 6 runs (20 atoms, 36 k-points): from 15 s (bands at 63 k-points) to 74 s (bands at 320 k-points) on 16 vCPUs, summing to 2.8 min.", "BoltzTraP2, band interpolation and Boltzmann transport (20 atoms, 17 bands, 624 irreducible k-points): 25 s on 4 vCPUs (AMD EPYC).", "Together these used 47 vCPU-minutes."]}}